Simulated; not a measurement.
{"formula": "TiFe", "space_group": "Pm-3m", "property": "the elastic constants, and the bulk, shear and Young's moduli", "method": {"name": "small strains, starting from the crystal as relaxed in BEEF-vdW", "program": "VASP 6.6.1", "run_in": "BEEF-vdW", "as_run": ["VASP strained the relaxed crystal, in BEEF-vdW."], "in_general": "The cell is strained slightly along each independent direction, its atoms are relaxed, and the elastic constants are read from the stresses, in the ground state's own method and magnetic order. The moduli are Hill's means for a dense polycrystal at 0 K. They say how a perfect crystal gives at first, and nothing of when it yields or breaks. Our DFT code, VASP or ABINIT gives the forces and stresses, and our own scripts fit the constants to them. Outside our DFT code they also relax the atoms, and they correct VASP's stress for its cutoff."}, "notes": ["VASP strained the relaxed crystal, in BEEF-vdW."], "structure": {"cell": {"a": 2.959}, "sites": [["Ti", "1a", 0, 0, 0], ["Fe", "1b", 0.5, 0.5, 0.5]], "relaxed_in": "BEEF-vdW", "starting_structure": "a measured one from the Crystallography Open Database"}, "values": {"bulk_modulus_in_GPa": 190, "shear_modulus_in_GPa": 100, "Young's_modulus_in_GPa": 256}, "notes_on_the_results": {"notes": ["Elastic constants in GPa (atoms relaxed under strains of about 2%): C₁₁ = 381, C₁₂ = 95.2, C₄₄ = 78.7.", "A polycrystal, by Hill's mean: bulk modulus 190 GPa, shear modulus 100 GPa, Young's modulus 256 GPa, Poisson's ratio 0.28."]}, "run_times": {"this_calculation": ["The learned potential PET-OMat, finite-difference Hessian to precondition DFT's relaxation, 2 runs (2 atoms): 1 s each on 4 vCPUs (Intel Xeon).", "VASP, BEEF-vdW relaxation in a fixed cell for the elastic constants, 2 runs (2 atoms, 28×28×28 k-mesh, 1 step): 3.7 to 4.4 min each on 16 vCPUs (Intel Xeon).", "Together these used 2.2 vCPU-hours."]}}